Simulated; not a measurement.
{"step": "CH3F* → CH3* + F*", "face": "Co(0001)", "about": "Part of a network of reactions for the thermal atomic layer deposition of Co on itself. The slab was cut from the crystal at rev-vdW-DF2's lattice (a = 2.478, c = 4.003 Å), and is 6.0 Å thick, with its lowest 50% of atoms held. It's a magnet in rev-vdW-DF2, with up to 1.7 μB on an atom, and the learned potentials that proposed its structures take no spin. In rev-vdW-DF2's tests of this slab with Cl, CO and an adatom, a finer k-mesh than the energies' moved an energy of adsorption by up to 0.02 eV (1.2%), a wider cell (where the site was the same) by 0.01 eV (0.7%), and more held layers by 0.02 eV (0.9%), where the percentages are of those energies' mean size. r²SCAN+rVV10 makes the clean slab a stronger magnet than rev-vdW-DF2 does (1.80 μB an atom against 1.67), and can stand apart on it: counted from CH₄ and H₂, it puts a C atom 0.67 eV higher, against at most 0.13 on the pure metals without spin.", "method": "Plane-wave PAW DFT in our DFT code. rev-vdW-DF2 made the structures and vibrations, from starts that learned potentials proposed, and r²SCAN+rVV10, optB88-vdW and RPBE are single points on those structures. optB88-vdW is close kin to rev-vdW-DF2, so their agreement shows little, and RPBE has no dispersion, so it binds large fragments too weakly. A star marks what is adsorbed. Each fragment is alone in its cell on a clean face, where a film that grows is crowded and rough. Energies are electronic, with no zero-point energy unless they say so. The slab is Co64, with its lowest 32 atoms held, in a cell of 0.85 nm² by 22.5 Å, with a dipole correction. Its k-mesh is 2×2 shifted for structures and 3×3 shifted for energies, which are extrapolated from a Gaussian smearing of 0.2 eV. Each energy had a search for lower electronic states. rev-vdW-DF2's also tested for a magnet, and the other methods have spin only where it found one. Wavenumbers are with the slab held still, so by the reduced mass the stretch of a bond to one of its atoms is too low, by up to about half where that atom is much the lighter. Reactants and products are each at their lowest found, and apart, from runs that aren't among those timed here. Free molecules and solids were relaxed in rev-vdW-DF2 too, in cells and meshes of their own, and each method has one cutoff for them and the slab. Atoms count as bonded within 1.22 times the sum of their covalent radii plus 0.1 Å, and hollows of different stacking aren't told apart.", "search": "The learned potential PET-MAD began 36 scans and 80 guesses with the bonds half made, and refined the lowest. Another learned potential climbed from 32 copies of the lowest tops. DFT tried 3 of the lowest paths, and a lower one may exist. Moves between sites and conformers are taken to be faster than the step. One calculator jumped between all these structures, which is the likely cause of any warning on its trajectory's energy.", "known_errors": ["Against 15 barriers of small molecules on Ru, Rh, Ir and NiAl, derived from measurements (three are those of functionals that match molecular beams, one of them RPBE), the mean absolute error was 0.41 eV (46% of the mean size) in rev-vdW-DF2, 0.50 (55%) in r²SCAN+rVV10, 0.35 (39%) in optB88-vdW and 0.16 (18%) in RPBE. On average rev-vdW-DF2 put the 7 from the gas 0.56 eV (77%) too low, the 5 splittings on the surface 0.29 eV (31%) too low and the 3 recombinations 0.28 eV (22%) too high. In rev-vdW-DF2, 29 differences between them of over 0.2 eV (0.87 on average) were 58% off, and 86% had the right sign. So rev-vdW-DF2 missed our pass mark (0.2 eV and 25%, with differences under 50% off and 85% right in sign). RPBE met it. Trends between faces are barely tested. No measured case had a halogen, a precursor or a large ligand, or was on Mo or a silicide.", "A random 162 steps were searched again on PET-MAD alone, about three times as hard and from another seed. In rev-vdW-DF2 its top was over 0.1 eV lower (about 14% of a typical barrier) in 24, and that much higher in 11. Only 10 of the lower ones were converged saddles that lead to the products, and those were at most 0.5 eV lower.", "As a test of the program alone, VASP made r²SCAN+rVV10 single points on the same structures for 1099 steps of smaller fragments without spin. Its barriers differed from our DFT code's by a mean 0.004 eV (0.6% of their mean size), and by at most 0.03."], "outcome": "The top is a saddle that was converged on DFT's forces, with a negative curvature along its mode. DFT relaxations from its two sides gave the structures before and after it. Those could stop at 0.05 eV/Å, so either may be a shelf and no true minimum.", "top_above_the_reactants_eV": {"rev-vdW-DF2": 1.07, "r²SCAN+rVV10": 0.89, "optB88-vdW": 1.03, "RPBE": 1.15, "range": "0.26 eV, 25% of their mean size (0.18 eV without RPBE)"}, "top_above_the_free_molecule_eV": {"rev-vdW-DF2": 0.85, "r²SCAN+rVV10": 0.57, "optB88-vdW": 0.76, "RPBE": 1.29, "range": "0.72 eV, 83% of their mean size (0.28 eV without RPBE)", "signs": "agree"}, "reaction_energy_eV": {"rev-vdW-DF2": -1.21, "r²SCAN+rVV10": -1.65, "optB88-vdW": -1.13, "RPBE": -0.73, "range": "0.92 eV, 78% of their mean size (0.52 eV without RPBE)", "signs": "agree"}, "rates": {"about": "By transition-state theory, at kT/h over the highest in free energy of the top and the two sides, with no tunnelling, diffusion or count of equivalent paths. Where two fragments meet, a constant is per site, and is to be multiplied by both coverages. The adsorbate's atoms vibrate harmonically on a rigid slab, with imaginary modes and those under 50 cm⁻¹ raised to that, which understates the entropy of what is loosely bound.", "°C": [200, 300, 400], "forward": {"rev-vdW-DF2_zero_point_change_to_the_top_eV": -0.13, "rev-vdW-DF2_prefactor_over_the_top_at_300_°C_per_s": "5.7e+12", "log10_rate_constant_per_s": {"rev-vdW-DF2": [2.7, 4.5, 5.9], "r²SCAN+rVV10": [4.6, 6.1, 7.2], "optB88-vdW": [3.1, 4.9, 6.1], "RPBE": [1.8, 3.8, 5.2], "range": [2.8, 2.3, 2.0], "range_without_RPBE": [1.9, 1.6, 1.3]}}, "backward": {"rev-vdW-DF2_zero_point_change_to_the_top_eV": -0.01, "rev-vdW-DF2_prefactor_over_the_top_at_300_°C_per_s": "1.0e+15", "log10_rate_constant_per_s": {"rev-vdW-DF2": [-9.3, -4.9, -1.9], "r²SCAN+rVV10": [-12.0, -7.2, -3.8], "optB88-vdW": [-8.0, -3.9, -1.0], "RPBE": [-5.0, -1.4, 1.1], "range": [7.0, 5.8, 4.9], "range_without_RPBE": [4.0, 3.3, 2.8]}}, "from_the_gas": {"about": "Of an ideal gas that is trapped at every collision, and then either leaves or takes this step, on 15 sites a nm².", "collisions_per_site_and_s_at_10_Pa": [14000.0, 13000.0, 12000.0], "log10_chance_per_collision": {"rev-vdW-DF2": [-9.7, -8.1, -6.9], "r²SCAN+rVV10": [-6.7, -5.6, -4.8], "optB88-vdW": [-8.7, -7.2, -6.2], "RPBE": [-14.4, -11.9, -10.1], "range": [7.7, 6.3, 5.3], "range_without_RPBE": [3.0, 2.5, 2.1]}}}, "in_rev-vdW-DF2": {"apart": {"CH3F*": "no bond to the slab", "CH3*": "C to 3 Co", "F*": "F to 3 Co"}, "along_the_path": {"before": {"eV_against_the_top_on_the_structures_mesh": -0.95, "parting_C1–F5_Å": 1.41, "bonded": "no bond to the slab"}, "top": {"eV_against_the_top_on_the_structures_mesh": 0.0, "parting_C1–F5_Å": 2.05, "bonded": "F to 3 Co"}, "after": {"eV_against_the_top_on_the_structures_mesh": -0.1, "parting_C1–F5_Å": 2.78, "bonded": "F to 3 Co"}}, "at_the_top": {"bonds_to_the_slab_Å": {"F5–Co(s)": [2.16, 2.16, 2.17]}, "own_bonds_Å": {"C1–H2": 1.09, "C1–H3": 1.09, "C1–H4": 1.09}, "bader_charge_e": -0.42, "bader_charges_e": {"C1": 0.04, "H2": 0.07, "H3": 0.07, "H4": 0.07, "F5": -0.66}, "work_function_eV": {"clean": 5.21, "with_it": 4.57}, "d_band_centre_of_the_bonded_atoms_when_clean_eV": -1.39, "moment_of_the_cell_μB": {"clean": 106.89, "with_it": 106.52}, "largest_move_of_a_slab_atom_Å": 0.05, "wavenumbers_cm-1": "318i 18 37 52 138 138 203 555 556 868 1369 1371 3036 3213 3213", "structure_Å": "C1 0.00 0.00 3.67; H2 0.51 0.96 3.74; H3 -1.08 -0.03 3.76; H4 0.57 -0.91 3.80; F5 0.01 -0.07 1.62; Co(s) 1.29 -0.81 0.03; Co(s) 0.02 1.39 0.03; Co(s) -1.25 -0.81 0.03"}}, "notes": ["In RPBE the reactant lies above the free molecule at this structure, so that method's rates here mean little.", "No barrier was sought between the gas and its adsorbed state."], "run_times": ["a search for a fragment's poses with the learned potential PET-MAD (69 atoms): 187 s on 16 vCPUs (AMD EPYC).", "a search for a step's saddles with the learned potential PET-MAD (69 atoms): 3,107 s on 16 vCPUs (AMD EPYC).", "rev-vdW-DF2 search for a saddle and its ends in our DFT code, with the learned potential PET-MAD choosing the steps, 3 runs (69 atoms): 862 to 7,632 s each on 16 vCPUs (AMD EPYC, Intel Xeon).", "rev-vdW-DF2 relaxation of a slab in our DFT code (64 atoms): 82 s on 16 vCPUs (Intel Xeon).", "rev-vdW-DF2 single point on a slab in our DFT code, with a search for lower electronic states, 3 runs (64 to 69 atoms): 138 to 294 s each on 16 vCPUs (AMD EPYC, Intel Xeon).", "r²SCAN+rVV10 single point on a slab in our DFT code, with a search for lower electronic states, 2 runs (64 to 69 atoms): 241 to 2,101 s each on 16 vCPUs (AMD EPYC, Intel Xeon).", "optB88-vdW single point on a slab in our DFT code, with a search for lower electronic states, 2 runs (64 to 69 atoms): 277 to 523 s each on 16 vCPUs (Intel Xeon).", "RPBE single point on a slab in our DFT code, with a search for lower electronic states, 2 runs (64 to 69 atoms): 124 to 174 s each on 16 vCPUs (AMD EPYC).", "searches for saddles and their ends with a learned potential, and not DFT (69 atoms): 38 s on one shared H100.", "rev-vdW-DF2 relaxation of a held top in our DFT code, with the learned potential PET-MAD choosing the steps (69 atoms): 130 s on 16 vCPUs (Intel Xeon).", "rev-vdW-DF2 force constants of an adsorbate by finite differences in our DFT code (69 atoms): 1,993 s on 16 vCPUs (Intel Xeon)."]}